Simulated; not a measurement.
{"formula": "Sr3Sc2O6", "space_group": "I4/mmm", "property": "point defect", "of": {"defect": "interstitial H"}, "method": {"name": "HSE06 supercell at one k-point, with the atoms held where r²SCAN left them after a search in PBEsol, and corrected for its size", "program": "VASP 6.6.1, with our DFT code for the band gap and the permittivities, and pydefect 0.10.1 for the correction", "known_error": "Hydrogen's levels were 0.09 eV from measured ones on average in eight semiconductors, though in wide gaps it came out deep where a shallow state is also seen."}, "notes": ["Charges from +1 to −1 were calculated, in a supercell of 99 atoms whose images lie 12.2 Å apart. There, at one mean-value k-point, away from Γ, VASP relaxed eleven defect structures with PBEsol, and then, with r²SCAN, the best at each charge that the defect held. A relaxation stops, often at its first step in the second functional, once it is predicted to gain under 4 meV more in the first or 8 meV in the second, and that gain is counted. One that runs out of steps may have up to 50 meV left. The size correction (after Kumagai and Oba) uses a static permittivity of 14 to 30 by axis.", "Only its likeliest places were calculated, so a lower one may have been missed. Only the nearest neighbours are listed, so longer bonds may be left out.", "The remaining notes are on the crystal's structure and ground state.", "The gap in r²SCAN is typically 20 to 30% too narrow, by our tests."], "caution": "Some of these results are doubtful; see the notes after them.", "structure": {"cell": {"a": 4.056, "c": 20.066}, "sites": [["Sr", "2a", 0, 0, 0], ["Sr", "4e", 0, 0, 0.1811], ["Sc", "4e", 0, 0, 0.3986], ["O", "4e", 0, 0, 0.3013], ["O", "8g", 0, 0.5, 0.0826]], "relaxed_in": "r²SCAN", "starting_structure": "a calculated one, made by putting other elements into a structure from the Materials Project or the Crystallography Open Database and relaxing it with the learned potential PET-OMat"}, "values": {"host_band_gap_eV": 4.04, "stable_charges": [1, -1], "transition_levels": [{"charges": "+1/-1", "above_valence_band_eV": 2.42, "below_conduction_band_eV": 1.62}]}, "ground_state": {"method": "r²SCAN", "program": "our DFT code", "energy_above_hull_meV_per_atom": 35, "magnetic_order": "none"}, "notes_on_the_results": {"notes": ["VASP then ran HSE06 on three of the defect's structures and on the perfect cell, with the atoms held. Those are the states that were stable in r²SCAN or might become so, and the hybrid hasn't tested any other charge. The valence-band top is the perfect cell's highest level, moved by r²SCAN's step from its k-point to the true top, and the gap of 4.0 eV is HSE06's by our DFT code.", "As the Fermi level rises through the gap, the defect's charge goes from +1 to −1. (+1/−1) lies 2.42 eV above the valence-band top and 1.62 eV below the conduction-band bottom. It takes more than one electron at once (negative U), and there the charge 0 lies 1.29 eV higher.", "Counting from the valence-band top, the study from r²SCAN's energies, in the same gap, has (+1/−1) at 2.26 eV.", "At a charge of +1, it has 1 O at 1.01 Å, and 2 O atoms have moved 0.7 to 0.9 Å off their sites. At a charge of −1, it has 2 Sc at 1.95 to 2.00 Å.", "HSE06 often makes so wide a gap too narrow, by a few tenths of an eV or, in the widest, by over 2 eV, so levels may lie further from one edge or both than is given, and one just inside the true gap may be missed."]}, "run_times": {"this_property": ["Our DFT code, r²SCAN single point (11 atoms, 64 k-points): 7 s on 4 vCPUs (AMD EPYC).", "Our DFT code, HSE06 single point with band energies (11 atoms, 49 k-points, bands at 2 k-points): 30 s on 16 vCPUs (AMD EPYC).", "Our DFT code, r²SCAN single point with band energies (11 atoms, 147 k-points, bands at 4 k-points): 10 s on 4 vCPUs (AMD EPYC).", "Our DFT code, r²SCAN DFPT Γ-point phonons, permittivity and Born charges with their ground state (11 atoms, 64 k-points, further k-points of its own for the field's response): 15 s on 16 vCPUs (AMD EPYC).", "pydefect, finite-size charge corrections, 17 runs: 2 to 3 s each on 4 vCPUs, summing to 39 s.", "Its runs, timed or not, include those on the perfect crystal, and the semilocal search for the defect's structures."]}}